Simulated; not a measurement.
{"formula": "FeSO3", "space_group": "Pnma", "property": "dielectric response", "method": {"name": "r²SCAN+U (U = 2.5 eV on Fe) finite displacements for the vibrations and the Born charges, by forces and Berry phases, and HSE06 perturbation theory for the electronic permittivity, at 0 K, in its magnetic order", "program": "dft", "known_error": "In our tests of this method on magnetic insulators in which HSE06 gave a value, most of them with a U, the electronic permittivity was typically 5% from the measured one (12 crystals, whose mean errors reached 10%), and the static one typically 7% (15, many measured at room temperature, whose mean errors reached 21%)."}, "notes": ["Perturbation theory here doesn't take r²SCAN with spin, so the electronic permittivity is HSE06's, on the same structure.", "The indices and the reflectance, at normal incidence, hold well below the gap and above the vibrations, and the polarisability is by Clausius and Mossotti's relation. A single permittivity is a mean over directions, and the single index and the reflectance follow from the mean electronic permittivity. The principal indices are listed lowest first, and the birefringence is their spread.", "Tensors have x along a and y in the plane of a and b, and a Born tensor is that of the atom at its site's listed position, with a row for each direction of the field. An element's sites are numbered in the structure's order.", "The listed frequencies are harmonic, at Γ and transverse, with each degenerate set given once. Stability away from Γ wasn't calculated.", "The remaining notes are on the crystal's structure and ground state.", "In our tests on oxides, the gap in r²SCAN with a U missed measured ones by 0.5 eV on average, and was about as often too wide as too narrow.", "r²SCAN+U can choose the wrong magnetic order, or give one to a crystal that really has none."], "caution": "The crystal's structure or ground state is in some doubt; see the notes after the results.", "structure": {"cell": {"a": 6.104, "b": 7.612, "c": 4.868}, "sites": [["Fe", "4a", 0, 0, 0], ["S", "4c", 0.0568, 0.25, 0.4815], ["O", "4c", 0.0813, 0.25, 0.7983], ["O", "8d", 0.1897, 0.0883, 0.3837]], "relaxed_in": "r²SCAN+U (U = 2.5 eV on Fe)", "starting_structure": "a calculated one from the Open Quantum Materials Database"}, "values": {"static_permittivity": 9.37, "electronic_permittivity": 3.49, "ionic_permittivity": 5.87, "refractive_index": 1.87, "principal_refractive_indices": [1.794, 1.887, 1.924], "birefringence": 0.13, "reflectance_below_the_gap": 0.092, "electronic_polarisability_Å3_per_formula_unit": 6.13, "static_permittivity_tensor": [[7.21, 0, 0], [0, 9.9, 0], [0, 0, 11.0]], "electronic_permittivity_tensor": [[3.22, 0, 0], [0, 3.7, 0], [0, 0, 3.56]], "born_charges_e": [{"site": "Fe", "mean": 2.5, "tensor": [[2.62, 0.07, -0.09], [-0.31, 2.45, 0.25], [0.12, -0.33, 2.43]]}, {"site": "S", "mean": 2.69, "tensor": [[1.62, 0, -0.7], [0, 3.39, 0], [-0.48, 0, 3.05]]}, {"site": "O1", "mean": -1.68, "tensor": [[-0.88, 0, 0.43], [0, -1.46, 0], [-0.22, 0, -2.72]]}, {"site": "O2", "mean": -1.75, "tensor": [[-1.68, 0.4, -0.01], [1.06, -2.19, -0.41], [0.25, -0.58, -1.38]]}], "infrared_active_frequencies_cm-1": [110, 125, 134, 158, 176, 200, 203, 204, 221, 237, 242, 272, 316, 317, 330, 457, 458, 530, 601, 611, 842, 860, 875, 925, 952], "permittivity_that_each_adds": [0.0, 0.03, 0.08, 0.19, 0.88, 1.0, 0.84, 1.16, 0.02, 0.07, 0.05, 0.19, 0.17, 0.07, 0.01, 0.01, 0.02, 0.09, 0.1, 0.04, 0.43, 0.32, 0.02, 0.09, 0.0], "other_optical_frequencies_cm-1": [118, 126, 156, 171, 174, 176, 178, 201, 206, 236, 243, 251, 251, 265, 298, 304, 319, 389, 453, 466, 499, 501, 503, 589, 612, 842, 848, 868, 877, 920, 921, 968], "highest_polar_longitudinal_frequency_cm-1": 989}, "ground_state": {"method": "r²SCAN+U", "program": "dft", "energy_above_hull_meV_per_atom": 105, "magnetic_order": "antiferromagnetic"}, "notes_on_the_results": {"notes": ["Of the 5.87 that the ions add to the mean permittivity, 1.16 comes from the vibration at 204 cm⁻¹ (kinetic energy 47% Fe and 46% O), 1.00 from that at 200 cm⁻¹ (71% Fe and 21% O) and 0.88 from that at 176 cm⁻¹ (77% Fe and 20% O). The lowest vibration that adds 0.1 or more is at 158 cm⁻¹ (94% Fe), and adds 0.19. The polar vibrations' mean frequency, weighted by what each adds and taken over inverse squares, is 218 cm⁻¹.", "The lowest optical vibration's kinetic energy is 79% Fe and 17% O, and the highest one's 60% O and 40% S.", "The structure's symmetry forbids piezoelectricity.", "For comparison, the crystal was relaxed again and calculated wholly in PBEsol, with a U of 3.5 eV on Fe. Its volume there is 1.6% smaller. Its gap on the k-mesh is then 2.93 eV. That gives a mean electronic permittivity of 4.05 and a static one of 10.4, with the lowest vibration at 106 cm⁻¹. That relaxation, and any run in PBEsol with phonons or Berry phases, count in this record's times, but not in its values.", "The remaining notes are on the crystal's structure and ground state.", "Another structure of this formula, a measured one (COD 2106264) in space group R-3, lies 20 meV per atom below the crystal."]}, "run_times": {"this_property": ["r²SCAN+U finite-difference Γ-point phonons with their ground state (20 atoms, 54 k-points, spin-polarised): 4.5 min on 16 vCPUs (AMD EPYC).", "r²SCAN+U single point with Berry-phase polarisation, 18 runs (20 atoms, 60 k-points, spin-polarised): 7 to 42 s each on 16 vCPUs, summing to 5.3 min.", "HSE06 single point (20 atoms, 12 k-points, spin-polarised): 82 s on 16 vCPUs (AMD EPYC).", "HSE06 DFPT permittivity and Born charges with their ground state (20 atoms, 12 k-points, further k-points of its own for the field's response, spin-polarised): 2.4 min on 16 vCPUs (AMD EPYC).", "PBEsol+U single point, 4 runs (20 atoms, spin-polarised): from 4 s (24 k-points, light settings) to 12 s (54 k-points) on 4 vCPUs (AMD EPYC), summing to 28 s.", "PBEsol+U single point (20 atoms, 180 k-points, spin-polarised): 18 s on 16 vCPUs (Intel Xeon).", "PBEsol+U search for the lowest filling of the orbitals, 2 runs (20 atoms, 12 k-points, spin-polarised, light settings): 6 to 17 s each on 4 vCPUs (AMD EPYC).", "PBEsol+U relaxation (20 atoms, 54 k-points, spin-polarised, 9 steps): 31 s on 16 vCPUs (Intel Xeon).", "PBEsol+U single point with band energies, 2 runs (20 atoms, 180 k-points, spin-polarised): 8 s (bands at 20 k-points) and 17 s (bands at 101 k-points) on 16 vCPUs.", "PBEsol+U DFPT Γ-point phonons, permittivity and Born charges with their ground state (20 atoms, 54 k-points, spin-polarised): 16 min on 16 vCPUs (Intel Xeon).", "Together these used 8.3 vCPU-hours."]}}